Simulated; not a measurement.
{"formula": "Ca2MgNi2", "space_group": "Immm", "property": "relaxed structure and formation energy", "method": {"name": "r²SCAN", "program": "dft", "known_error": "On alloys and other crystals with few anions or none in our tests, it missed measured formation enthalpies by 0.05 eV per atom and volumes by 1.5% on average. Its competing phases and elements may have used one too. Put on one zero, their energies agreed within 0.13 meV per atom in nine of ten, but about one magnetic run in fifty ended in another state."}, "notes": ["A learned potential took the relaxation's first steps, and DFT finished it. No distortion of lower symmetry was looked for, except any that an order of spins or orbitals brings, so the crystal may be unstable against one.", "The hull is built from a list of measured and predicted phases of these elements, in the same method. Most of those were relaxed by a learned potential and then loosely by DFT, which in a few left the potential's cell as it was.", "In our tests the cohesive energies of 22 transition metals missed by 0.4 eV per atom on average, and a compound carries its elements' errors in proportion.", "The states at the Fermi level are averaged over about 0.1 eV.", "The formation energy is relative to fcc Ca, hcp Mg and ferromagnetic fcc Ni.", "Our list of phases has no other structure of this formula, so none was compared."], "values": {"formation_energy_eV_per_atom": -0.086, "energy_above_hull_meV_per_atom": 39, "cohesive_energy_eV_per_atom": 3.12, "band_gap_eV": 0.0, "states_at_fermi_level_per_eV_per_atom": 0.48, "unenhanced_sommerfeld_coefficient_mJ_per_K2_per_mol_of_atoms": 1.14, "density_g_per_cm3": 3.53, "volume_Å3_per_atom": 20.9, "magnetic_order": "none", "dimensions_of_bonding": 3, "is_polar": false, "nearest_neighbours_Å": {"Ni–Ni": 2.34, "Mg–Ni": 2.66, "Ca–Ni": 2.99}, "neighbours": {"Ca": "6 Ni (4 at 2.99 and 2 at 3.12 Å), 4 Mg (2 at 3.34 and 2 at 3.37 Å) and 5 Ca (1 at 3.58 and 4 at 3.61 Å)", "Mg": "4 Ni at 2.66 Å and 8 Ca (4 at 3.34 and 4 at 3.37 Å) [icosahedron]", "Ni": "1 Ni at 2.34 Å, 2 Mg at 2.66 Å and 6 Ca (4 at 2.99 and 2 at 3.12 Å)"}, "lowest_mixture_of_other_formulas": [{"formula": "CaNi", "space_group": "R-3m", "share_of_atoms": 0.64, "formation_energy_eV_per_atom": -0.114, "structure_is_from": "Alexandria"}, {"formula": "CaMg2", "space_group": "P6_3/mmc", "share_of_atoms": 0.24, "formation_energy_eV_per_atom": -0.131, "structure_is_from": "the Materials Project"}, {"formula": "MgNi2", "space_group": "P6_3/mmc", "share_of_atoms": 0.12, "formation_energy_eV_per_atom": -0.167, "structure_is_from": "the Materials Project"}], "energy_above_that_mixture_meV_per_atom": 39}, "structure": {"cell": {"a": 4.168, "b": 5.65, "c": 8.873}, "sites": [["Ca", "4i", 0, 0, 0.2982], ["Mg", "2b", 0, 0.5, 0.5], ["Ni", "4g", 0, 0.2927, 0]], "relaxed_in": "r²SCAN", "before_relaxation": {"source": "a calculated one from the Open Quantum Materials Database", "space_group": "Immm", "cell": {"a": 4.2, "b": 5.649, "c": 8.845}, "sites": [["Ca", "4i", 0, 0, 0.2978], ["Mg", "2b", 0, 0.5, 0.5], ["Ni", "4g", 0, 0.2885, 0]]}}, "notes_on_the_results": {"notes": ["The relaxed crystal is itself among the listed phases, one built by analogy with a form of Ca₂MgPd₂.", "No lower state came from starting with parallel or opposed spins."]}, "run_times": {"relaxation_and_ground_state": ["The learned potential PET-OMat, first guess at the structure, which DFT may not use (5 atoms): 8 s on 4 vCPUs (Intel Xeon).", "r²SCAN single point, 10 runs: from 8 s (5 atoms, 320 k-points, light settings) to 20 s (10 atoms, 160 k-points, spin-polarised, light settings) on 4 vCPUs (AMD EPYC), summing to 2.1 min.", "r²SCAN single point, 3 runs (10 atoms, spin-polarised, light settings): from 9 s (240 k-points) to 11 s (216 k-points) on 16 vCPUs (AMD EPYC), summing to 29 s.", "r²SCAN relaxation (5 atoms, 432 k-points, 5 steps): 16 s on 4 vCPUs (AMD EPYC).", "r²SCAN single point with band energies (5 atoms, 480 k-points, bands at 313 k-points): 24 s on 4 vCPUs (AMD EPYC).", "Together these used 19 vCPU-minutes."]}}